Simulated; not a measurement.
{"formula": "CoAl2Se4", "space_group": "R-3m", "property": "effective masses", "method": {"name": "r²SCAN+rVV10 without spin–orbit coupling or phonons, as the bare bands' conductivity masses, averaged over each edge's carriers at 300 K", "program": "The DFT code and BoltzTraP2 26.3.1"}, "notes": ["A carrier's mass is the harmonic mean over directions.", "The distance to the next band is the least at one k-point, among the states within 0.1 eV of the edge.", "The masses are averaged over magnetic domains.", "The moments are held in their order, which a real crystal may have lost at 300 K. Another order, even of nearly the same energy, can halve or double a heavy mass.", "Values are capped at 50 mₑ. A heavier mass is only rough, and the interpolation's noise can make it far too light.", "The magnetic cell is 4 times as large as the crystal's primitive cell. That folds the bands, so the next band can be the same one, brought from another wavevector.", "The remaining notes are on the crystal's structure and ground state.", "Without a U, the gap in r²SCAN+rVV10 of a compound with moments on an open d shell can be several times too narrow.", "r²SCAN+rVV10 can choose the wrong magnetic order, or give one to a crystal that really has none.", "r²SCAN puts the magnetic metals Cr, Fe and Co too low in energy beside many of their compounds, so this crystal's energy above the hull may be too high."], "caution": "Some of these results are doubtful; see the notes after them.", "values": {"electron_mass_mₑ": 6.5, "electron_masses_by_direction_mₑ": {"in the ab plane": 4.5, "along c": "over 50"}, "electron_density_of_states_mass_mₑ": 4.6, "effective_density_of_conduction_states_at_300_K_per_cm3": 2.4e+20, "distance_to_the_next_conduction_band_of_its_spin_eV": 0.04, "hole_mass_mₑ": 1.2, "hole_masses_by_direction_mₑ": {"in the ab plane": 0.81, "along c": "over 50"}, "hole_density_of_states_mass_mₑ": 2.0, "effective_density_of_valence_states_at_300_K_per_cm3": 7.1e+19, "distance_to_the_next_valence_band_of_its_spin_eV": 0.33}, "structure": {"cell": {"a": 3.796, "c": 38.435}, "sites": [["Co", "3a", 0, 0, 0], ["Al", "6c", 0, 0, 0.2388], ["Se", "6c", 0, 0, 0.1229], ["Se", "6c", 0, 0, 0.2989]], "relaxed_in": "r²SCAN+rVV10", "starting_structure": "a calculated one from the Alexandria database"}, "ground_state": {"method": "r²SCAN+rVV10", "program": "dft", "energy_above_hull_meV_per_atom": 42, "magnetic_order": "antiferromagnetic", "kind_of_order_is_decided_in_this_method": false}, "notes_on_the_results": {"notes": ["Electrons: 4.52 mₑ in the ab plane and 52 along c, with a harmonic mean of 6.49. Their density-of-states mass, with all bands and valleys, is 4.56 mₑ. At the edge's own wavevector, the next band of its spin lies 0.19 eV higher. Among the states within 0.1 eV of the edge, that vertical distance falls to about 0.04 eV.", "Holes: 0.81 mₑ in the ab plane and 830 along c, with a harmonic mean of 1.22. Their density-of-states mass, with all bands and valleys, is 2.00 mₑ. At the edge's own wavevector, the next band of its spin lies 0.48 eV lower. Among the states within 0.1 eV of the edge, that vertical distance falls to about 0.33 eV.", "The gap of these bands, 0.60 eV, is well under HSE06's, 1.99, but HSE06 can overstate the gaps of such compounds, so either may be the nearer.", "The real crystal may be a metal, without these band edges.", "The remaining notes are on the crystal's structure and ground state.", "The magnetic order is undecided, since the states that were compared may fill their orbitals differently.", "In its magnetic order, a distortion strains the crystal by up to 0.5% and shifts atoms by up to 0.02 Å, which is averaged out in the structure that is given."], "on_the_method": {"known_error": "We have no test on magnets or on bands as narrow as its electrons', whose masses depend strongly on the functional, and whose real carriers often hop as small polarons."}}, "run_times": {"this_property": ["r²SCAN+rVV10 single point with band energies, 5 runs (28 atoms, 75 k-points, spin-polarised): from 41 s (bands at 30 k-points) to 5.2 min (bands at 320 k-points) on 16 vCPUs (AMD EPYC), summing to 16 min.", "BoltzTraP2, band interpolation and Boltzmann transport (28 atoms, 8 bands, 438 irreducible k-points): 3 s on 4 vCPUs (AMD EPYC).", "Together these used 4.2 vCPU-hours."]}}